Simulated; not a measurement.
{"formula": "Hg3AsS4Br", "space_group": "P6_3mc", "property": "second-order optical susceptibility", "method": {"name": "r²SCAN perturbation theory to third order, for the electrons at low frequency with the ions held", "program": "The DFT code, with our own scripts for the figures over directions", "known_error": "In our tests on 17 crystals with gaps over 1.5 eV in r²SCAN, a main entry was typically 15% from the one measured with infrared light and at worst 3 times it, in NaNO₂, and small entries were far rougher."}, "notes": ["The response has local fields but no excitons, and keeps r²SCAN's own gap, which is about 1.8 eV on its k-mesh, though a mesh can miss the band edges.", "d is half of χ⁽²⁾, in Voigt's notation with x along a and z along c. Symmetry, and Kleinman's at low frequency, gives the entries that aren't listed, and all change sign in the inverted crystal.", "A powder's d is Kurtz and Perry's root mean square over orientations, which ignores phase matching. The largest d is a size, without its sign.", "Miller's ratio is the powder's d over the cube of the mean linear susceptibility.", "The tests that give the known error had no compound of Hg.", "The values leave out spin–orbit coupling.", "The remaining notes are on the crystal's structure and ground state.", "The gap in r²SCAN is typically 20 to 30% too narrow, by our tests."], "structure": {"cell": {"a": 7.505, "c": 9.626}, "sites": [["Hg", "6c", 0.496, 0.504, 0], ["As", "2a", 0, 0, 0.0128], ["S", "2b", "1/3", "2/3", 0.1328], ["S", "6c", 0.1492, 0.8508, 0.3874], ["Br", "2b", "1/3", "2/3", 0.7174]], "relaxed_in": "r²SCAN", "starting_structure": "a measured one from the Crystallography Open Database"}, "values": {"powder_d_pm_per_V": 4.68, "largest_d_with_pump_and_harmonic_polarised_alike_pm_per_V": 5.64, "light_polarised_for_that_d": "at θ = 43° from z, at any φ", "d_pm_per_V": {"d33": -4.35, "d31": -3.86}, "refractive_indices_for_light_polarised": {"across c": 2.727, "along c": 2.196}, "miller_ratio_pm_per_V": 0.027}, "ground_state": {"method": "r²SCAN", "program": "dft", "energy_above_hull_meV_per_atom": 8, "magnetic_order": "none"}, "run_times": {"this_property": ["r²SCAN DFPT Raman tensors and χ⁽²⁾ with their ground state (18 atoms, 3×3×3 k-mesh, 100-point k-mesh for the density and further k-points of its own for the field's response): 9.2 min on 16 vCPUs (Intel Xeon)."]}}